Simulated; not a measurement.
{"property": "adsorption energy", "adsorbate": "MoO2Cl2", "adsorbate_name": "dichlorodioxomolybdenum", "adsorbate_formula": "Cl2MoO2", "surface": "a free monolayer of MoS₂", "series": ["Adsorption of compounds of Mo on a free monolayer of MoS₂, changing the ligands", "Adsorption of MoO2Cl2 on layered materials, changing the material"], "definition": "The energy of the slab with one adsorbate, less those of the relaxed clean slab and the free adsorbate, so that a negative one means binding. It has no zero-point, thermal or spin–orbit term.", "method": "Plane-wave PAW DFT, with a dipole correction and Gaussian smearing of 0.01 eV, extrapolated to none. r²SCAN+rVV10 relaxed the slabs at a cutoff of 570 eV with a shifted 2×2 mesh. rev-vdW-DF2, RPBE-D3, HSE06-D3 and ωB97M-V are self-consistent single points on those structures, at 510 eV (570 for ωB97M-V). D3 is the dftd3 library's, with zero damping for RPBE and Becke–Johnson damping for HSE06. The free adsorbate is in a box, at Γ. The DFT code's cutoffs are the middle of a smooth edge, and its single points have its search for lower electronic states. The slab's runs have no spin, and that with the adsorbate was tested for a magnetic state.", "slab": "The sheet has the bulk crystal's lattice, and one atom is held so that it can't drift. Its cell has 32 S and 16 Mo, and one adsorbate on one side, which is 0.72 per nm².", "search": "The learned potential PET-MAD with D3 and another learned potential proposed poses from 208 starts and 48 further moves. DFT took a few steps in 10 trials, and went on to relax 4. The search was for the whole molecule, and didn't look for its reactions, whose products may lie much lower. Starts were put in contact, so a barrier may lie between the gas and a structure here.", "known_errors": "Against 9 measured energies of hydrocarbons, N₂ and CO on graphite or graphene, r²SCAN+rVV10 passed our check. It missed them by 0.01 eV on average (3% of their mean), and changes between like cases by 0.02 eV (7%). The other methods' errors in the energies were 6% in rev-vdW-DF2 and 6% in RPBE-D3. None of those adsorbates had Cl or Mo, so this case counts as unchecked. In 76 adsorptions of molecules on silicon and, less often, its oxide and nitride, mostly weak ones, the mean differences from our values corrected to CCSD(T) were 8% (0.05 eV) for r²SCAN+rVV10, 10% for rev-vdW-DF2, 12% for ωB97M-V, 15% for RPBE-D3 and 17% for HSE06-D3. In 70 random cases, two searches that were at least as thorough as this one differed by over 0.05 eV in five (by up to 1.2 eV, or about 50%), and in a sixth only one of them found a minimum with the molecule whole. So a lower structure is missed in a few per cent or more. In 25 cases, 1.3 to 2 times the area moved the energy by 0.02 eV on average (1%), and 0.19 at most. In 27 cases on nine crystalline faces, a slab half as thick again moved it by 0.01 eV on average (1%) and 0.08 at most, but on rutile TiO₂(110) the thickness moved it by up to 0.3 eV (12%).", "adsorption_energy_eV": {"r²SCAN+rVV10": -0.41, "rev-vdW-DF2": -0.38, "RPBE-D3": -0.5, "HSE06-D3": -0.72, "ωB97M-V": -0.49}, "agreement": "The 5 functionals agree on the sign. They span 0.34 eV, or 83% of r²SCAN+rVV10's value.", "in_r²SCAN+rVV10": {"geometry": {"about": "A bond here is a distance within 0.4 Å of the sum of two covalent radii, or 0.3 Å with H.", "binding": "No atom of it is within bonding distance of the surface, and it has no ordinary hydrogen bond.", "pair_that_comes_nearest_to_a_bond_ang": {"adsorbate Mo to surface S": 3.67}, "height_of_its_lowest_O_over_the_outermost_S_ang": 2.81, "its_most_changed_bonds_free_and_adsorbed_ang": {"Mo–O": [[1.675, 1.679], [1.675, 1.674]], "Mo–Cl": [[2.249, 2.251], [2.249, 2.251]]}, "largest_move_in_the_slab_but_for_H_ang": {"S": 0.01}, "shortest_distance_to_its_periodic_images_ang": 8.95}, "parts_of_the_energy_eV": {"straining_the_slab": 0.0, "straining_the_adsorbate": 0.0, "joining_the_two_in_those_shapes": -0.41}, "rVV10's_term_within_the_whole_eV": -0.3, "bader_charges_e": {"net_on_the_adsorbate's_atoms": -0.02}, "dipole_of_the_free_adsorbate_debye": 1.22, "shift_of_the_vacuum_level_on_adsorption_eV": 0.15, "vibrations": {"about": "Harmonic and unscaled. The slab is fixed. Modes against the surface are rough, and those under 100 cm⁻¹ aren't listed.", "free_per_cm": [1036, 1007, 458, 440, 344, 240, 207, 177, 117], "adsorbed_per_cm": [1031, 998, 453, 436, 346, 243, 207, 174, 116], "change_of_zero_point_energy_on_adsorption_eV": 0.01}, "structure": {"about": "In Å, from the slab's nearest atom, with z along the outward normal.", "cell_ang": [[12.693, 0.0, 0.0], [-6.346, 10.992, 0.0], [0.0, 0.0, 24.0]], "adsorbate": ["Mo 0.32 0.18 3.65", "O 1.58 0.91 2.81", "O 0.66 0.38 5.27", "Cl 0.24 -2.02 3.21", "Cl -1.63 1.22 3.21"], "nearest_atoms_of_the_slab": ["S 0.00 0.00 0.00", "S 1.59 2.75 0.00", "S 3.18 0.00 0.00", "S 1.59 -2.75 -0.01", "S -1.58 2.76 -0.01", "S -3.17 0.00 0.00", "S -1.59 -2.75 0.00", "Mo 1.59 0.92 -1.55", "S 4.76 2.75 0.00", "S -4.76 2.75 0.00"]}}, "orbital_levels_from_the_vacuum_eV": {"about": "A thin slab's edges differ from a thick crystal's, and may be those of either face. An empty level within 1.2 eV of the vacuum is left out.", "r²SCAN+rVV10": {"clean_slab_over_the_whole_zone": {"highest_filled": -6.16, "lowest_empty": -4.4}, "free_adsorbate": {"highest_filled": -8.68, "lowest_empty": -4.51}, "clean_slab_on_the_mesh": {"highest_filled": -6.19, "lowest_empty": -4.34}, "with_the_adsorbate_on_the_mesh": {"highest_filled": -6.32, "lowest_empty": -4.59, "shares_of_those_on_the_adsorbate": [0.01, 0.96]}}, "HSE06": {"clean_slab_over_the_whole_zone": {"highest_filled": -6.38, "lowest_empty": -4.23}, "free_adsorbate": {"highest_filled": -9.54, "lowest_empty": -4.26}, "clean_slab_on_the_mesh": {"highest_filled": -6.44, "lowest_empty": -4.16}, "with_the_adsorbate_on_the_mesh": {"highest_filled": -6.6, "lowest_empty": -4.32, "shares_of_those_on_the_adsorbate": [0.0, 0.28]}}}, "runs_below": "They are those on the slab with its adsorbate, and any that ran out of memory. The references' had like inputs, and are left out with their warnings. The first steps were stopped after six on purpose, which the DFT code can call a failure.", "run_times": ["relaxations with a learned potential, and not DFT (53 atoms): 16 s on one shared H100.", "search for poses with the learned potential PET-MAD-S 1.6.0 and D3 (53 atoms): 678 s on 16 vCPUs (AMD EPYC).", "r²SCAN+rVV10 first steps from several poses in the DFT code, 3 runs (53 atoms): 301 to 566 s each on 8 vCPUs (AMD EPYC).", "r²SCAN+rVV10 relaxation, 3 runs (53 atoms): 50 to 59 s each on 8 vCPUs (AMD EPYC).", "r²SCAN+rVV10 forces at displaced structures, for vibrations, in the DFT code (53 atoms): 1,351 s on 8 vCPUs (AMD EPYC).", "r²SCAN+rVV10 single point, 2 runs (53 atoms): 641 to 727 s each on 8 vCPUs (AMD EPYC).", "rev-vdW-DF2 and RPBE single points (53 atoms): 67 s on 8 vCPUs (AMD EPYC).", "HSE06 single point (53 atoms): 16 s on one H200.", "ωB97M-V single point (53 atoms): 37 s on one H200."]}